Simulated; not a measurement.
{"reaction": "SiMe3(NEtMe) → SiHMe3 + MeN=CHMe", "what": "β-Hydride elimination from NEtMe in (ethylmethylamino)trimethylsilane, in the gas", "ligands": {"Me": "methyl", "NEtMe": "ethylmethylamido"}, "about": "Each species is calculated as one uncharged molecule in vacuum, in its lowest form found, whatever its form in a real solid, liquid or vapour. Molecules are chosen to fill series, and some have never been made.", "series": ["β-Hydride elimination from NEtMe in MMe3(NEtMe), in the gas", "β-Hydride elimination from X in SiMe3X, in the gas", "β-Hydride elimination from NEtMe in Si(NEtMe)Z3, in the gas"], "method": {"program": "The DFT code, in Gaussian basis sets, with all electrons and scalar relativity (X2C).", "structures": "Shapes, conformers and spins were searched with the learned potential OrbMol-v2. The lowest few of each spin were then relaxed in PBE0-D3(BJ), which also gave the harmonic vibrations. That used x2c-TZVPPall on C and H, and the energies' basis on other atoms.", "energies": "Single points on those structures, each with a search for lower electronic states, in x2c-TZVPPall (quadruple zeta from K on) with added diffuse functions, and with no counterpoise correction. Open shells are unrestricted, and so is a singlet where that lowers it. Each species has the spin that is lowest in ωB97M-V, which is the main method. ωB97M(2) is a double hybrid.", "CCSD(T)": "On restricted Hartree–Fock orbitals, in x2c-TZVPPall, plus MP2's change on going to x2c-QZVPPall with added diffuse functions. Hf to Hg instead have cc-pwCVTZ-PP and cc-pwCVQZ-PP, with core potentials. The valence is correlated, with any shells just under it, and the rest is frozen. It isn't extrapolated to a complete basis.", "thermal_terms": "An ideal gas at 1 bar, of rigid rotors with PBE0-D3(BJ)'s unscaled harmonic vibrations. The entropy of modes under about 100 cm⁻¹ is damped by Grimme's formula. Only one conformer counts, so entropies and free energies of floppy molecules are rough. All the methods share these terms, and the spin–orbit shift.", "charges_and_bond_orders": "Intrinsic charges and spin populations come from the DFT code's own form of intrinsic atomic orbitals, and bond orders are Wiberg–Mayer indices in similar orbitals.", "spin_orbit_coupling": "Only degenerate radicals' first-order lowering is counted, from their PBE0 orbitals, or for a free atom from the DFT code's built-in PBE atom."}, "check_against_measurements": "This kind of step is unchecked, as the check had no such case. On 16 measured enthalpies of reductive elimination (of H2, CH4, SiH4 or a halogen, mostly from groups 13 and 14), ωB97M-V is off by a mean of 11 kJ/mol (3.7%), and passes the marks that were set beforehand.", "check_of_the_search": "Of 139 random reactions that were searched again, with 2.5 times the effort and other random starts, 0 of 263 species and 2 of 32 saddles came out over 4 kJ/mol lower. The largest fall in a barrier was 41 kJ/mol (13%). The reaction enthalpies moved by a mean of 0.1 kJ/mol (0.04%). That leaves out 1 whose repeat hadn't ended.", "products_less_reactants": {"enthalpy_at_298_K_kJ_per_mol": {"ωB97M-V": 129.5, "PBE0-D3(BJ)": 133.1, "r²SCAN-D4": 124.8, "ωB97M(2)": 127.6, "CCSD(T)": 126.6}, "agreement": "The 5 values agree on its sign. They span 8 kJ/mol, or 6% of ωB97M-V's.", "its_parts_kJ_per_mol": {"ωB97M-V electronic energy": 146.0, "spin–orbit shift": 0.0, "PBE0-D3(BJ) zero-point energy": -17.6, "heating to 298 K": 1.2}, "PBE0-D3(BJ)_entropy_at_298_K_J_per_mol_K": 164, "ωB97M-V_Gibbs_energy_at_1_bar_kJ_per_mol": {"298 K": 80, "500 K": 45, "700 K": 10}, "D3(BJ)_dispersion's_part_of_PBE0's_value_kJ_per_mol": 20.1}, "barrier": {"path": "One step, in the reactant's spin, in which a hydrogen moves from the ligand's β carbon to the centre, through a four-membered ring. No other mechanism was searched, and one may be faster.", "search": "It's the lowest found in 16 tries with the learned potential OrbMol-v2, refined in PBE0-D3(BJ). Only the potential's own saddle, which lies close by, was followed downhill to both sides.", "check_against_measurements": "This reaction counts as unchecked, as the check had too few cases like it. A check on 9 measured activation energies (of β-hydride elimination from alkyls of B, Al and Ga, and of the decay of SiH4, Si2H6 and GeH4) missed its marks, as only 5 gave a saddle in PBE0. With ωB97M-V added for such saddles, 9 of the same cases give one, and ωB97M-V is off by a mean of 10 kJ/mol (6.3%), and most on Si2H6, whose saddle lies under its products. Its changes between like molecules are 83% off, and too few are clear for a verdict.", "from_the_separate_reactants_to_the_saddle_without_tunnelling": {"enthalpy_at_298_K_kJ_per_mol": {"ωB97M-V": 323.1, "PBE0-D3(BJ)": 314.1, "r²SCAN-D4": 303.7, "ωB97M(2)": 326.8, "CCSD(T)": 325.7}, "agreement": "The 5 values agree on its sign. They span 23 kJ/mol, or 7% of ωB97M-V's.", "its_parts_kJ_per_mol": {"ωB97M-V electronic energy": 341.4, "spin–orbit shift": 0.0, "PBE0-D3(BJ) zero-point energy": -18.0, "heating to 298 K": -0.3}, "PBE0-D3(BJ)_entropy_at_298_K_J_per_mol_K": -2, "ωB97M-V_Gibbs_energy_at_1_bar_kJ_per_mol": {"298 K": 324, "500 K": 324, "700 K": 325}, "D3(BJ)_dispersion's_part_of_PBE0's_value_kJ_per_mol": -0.9}, "saddle_in_PBE0-D3(BJ)": {"imaginary_wavenumber_cm⁻¹": 634, "breaking": [{"bond": "C–H", "length_Å": 2.041, "order": 0.19}, {"bond": "Si–N", "length_Å": 1.877, "order": 0.58}], "forming": [{"bond": "Si–H", "length_Å": 1.793, "order": 0.42}], "moving_hydrogen's_intrinsic_charge_e": -0.35, "centre's_intrinsic_charge_e": 1.15, "atoms_Å": "Si 0.000 0.000 0.000; C -0.872 -0.436 1.620; H -0.696 -1.472 1.921; H -0.516 0.233 2.405; H -1.945 -0.261 1.527; C 1.521 1.114 -0.181; H 1.578 1.770 0.690; H 2.458 0.563 -0.293; H 1.406 1.768 -1.050; C 0.848 -1.683 -0.398; H 1.638 -1.850 0.342; H 1.327 -1.691 -1.382; H 0.182 -2.549 -0.338; C -2.965 1.506 -2.159; C -1.629 1.113 -1.655; N -1.255 -0.107 -1.392; C -2.119 -1.244 -1.600; H -2.951 1.512 -3.255; H -3.758 0.840 -1.827; H -3.185 2.523 -1.836; H -0.860 1.870 -1.696; H -0.896 1.540 0.202; H -2.692 -1.149 -2.524; H -2.816 -1.381 -0.766; H -1.503 -2.137 -1.671"}}, "rates": {"method": "Transition-state theory for this one path, with no tunnelling or recrossing. It's capped where the step or its reverse would outrun the collisions of hard spheres 5 Å across. It's the forward rate alone, in the high-pressure limit, so a small molecule at a reactor's pressure can be far slower, and a surface far faster. The rates aren't checked against measurements, and an error of 10 kJ/mol changes one 8-fold at 300 °C. The methods share their entropies, whose error can be tenfold too, and isn't in the spread.", "200 °C": {"log10_of_the_rate_per_s": {"ωB97M-V": -22.8, "PBE0-D3(BJ)": -21.8, "r²SCAN-D4": -20.7, "ωB97M(2)": -23.2, "CCSD(T)": -23.1}, "spread_across_methods_in_powers_of_ten": 2.5, "in_ωB97M-V": {"set_by": "the saddle", "ΔH_kJ_per_mol": 323, "log10_of_the_prefactor_of_exp(−ΔH/RT)_per_s": 12.9}}, "300 °C": {"log10_of_the_rate_per_s": {"ωB97M-V": -16.5, "PBE0-D3(BJ)": -15.7, "r²SCAN-D4": -14.7, "ωB97M(2)": -16.8, "CCSD(T)": -16.7}, "spread_across_methods_in_powers_of_ten": 2.1, "in_ωB97M-V": {"set_by": "the saddle", "ΔH_kJ_per_mol": 323, "log10_of_the_prefactor_of_exp(−ΔH/RT)_per_s": 13.0}}, "400 °C": {"log10_of_the_rate_per_s": {"ωB97M-V": -12.1, "PBE0-D3(BJ)": -11.4, "r²SCAN-D4": -10.6, "ωB97M(2)": -12.3, "CCSD(T)": -12.3}, "spread_across_methods_in_powers_of_ten": 1.8, "in_ωB97M-V": {"set_by": "the saddle", "ΔH_kJ_per_mol": 323, "log10_of_the_prefactor_of_exp(−ΔH/RT)_per_s": 13.0}}}, "species": [{"species": "SiMe3(NEtMe)", "name": "(ethylmethylamino)trimethylsilane", "formula": "C6H17NSi", "spin": "singlet", "starts_relaxed": {"by the learned potential": 32, "by DFT, until clearly higher": 3}, "in_PBE0-D3(BJ)": {"bonds_to_the_centre": [{"ligand": "Me", "count": 3, "distances_Å": {"Si–C": 1.878}, "bond_order": 0.84, "relaxed_force_constant_N_per_m": 275, "ligand's_intrinsic_charge_e": -0.32}, {"ligand": "NEtMe", "count": 1, "distances_Å": {"Si–N": 1.733}, "bond_order": 0.85, "relaxed_force_constant_N_per_m": 386, "ligand's_intrinsic_charge_e": -0.36}], "angles_degrees": {"C–Si–C": [108, 109, 110], "C–Si–N": [108, 109, 112]}, "centre's_charge_e": {"intrinsic": 1.28, "Bader": 2.93}, "dipole_moment_D": 0.25, "highest_filled_level_eV": -5.97, "orbital_gap_eV": 5.73, "zero_point_energy_kJ_per_mol": 582.0, "entropy_at_298_K_J_per_mol_K": 461, "strongest_harmonic_infrared_bands_[cm⁻¹,km/mol]": [[853, 162], [865, 110], [1042, 101], [1275, 104], [3127, 78]], "atoms_Å": "Si 0.000 0.000 0.000; C -1.017 -0.250 1.560; H -0.381 -0.484 2.417; H -1.593 0.646 1.803; H -1.723 -1.075 1.439; C 1.129 1.473 0.234; H 0.575 2.383 0.475; H 1.813 1.277 1.064; H 1.732 1.664 -0.656; C 1.020 -1.547 -0.276; H 1.673 -1.726 0.581; H 1.644 -1.447 -1.166; H 0.397 -2.436 -0.399; C -2.521 2.258 -1.204; C -1.314 1.611 -1.870; N -0.988 0.284 -1.394; C -1.902 -0.740 -1.838; H -3.420 1.651 -1.325; H -2.349 2.391 -0.133; H -2.724 3.240 -1.638; H -1.487 1.556 -2.954; H -0.443 2.256 -1.737; H -1.983 -0.738 -2.932; H -2.918 -0.633 -1.433; H -1.541 -1.728 -1.543"}}, {"species": "SiHMe3", "name": "trimethylsilane", "formula": "C3H10Si", "spin": "singlet", "starts_relaxed": {"by the learned potential": 16, "by DFT, until clearly higher": 1}, "in_PBE0-D3(BJ)": {"bonds_to_the_centre": [{"ligand": "H", "count": 1, "distances_Å": {"Si–H": 1.493}, "bond_order": 0.92, "relaxed_force_constant_N_per_m": 271, "ligand's_intrinsic_charge_e": -0.16}, {"ligand": "Me", "count": 3, "distances_Å": {"Si–C": 1.873}, "bond_order": 0.91, "relaxed_force_constant_N_per_m": 285, "ligand's_intrinsic_charge_e": -0.29}], "angles_degrees": {"C–Si–C": [110], "C–Si–H": [109]}, "centre's_charge_e": {"intrinsic": 1.03, "Bader": 2.81}, "dipole_moment_D": 0.59, "highest_filled_level_eV": -8.54, "orbital_gap_eV": 8.36, "zero_point_energy_kJ_per_mol": 311.5, "entropy_at_298_K_J_per_mol_K": 331, "strongest_harmonic_infrared_bands_[cm⁻¹,km/mol]": [[868, 61], [911, 317], [1273, 77], [2176, 158], [3130, 58]], "atoms_Å": "Si 0.000 0.000 0.000; H -1.474 -0.203 0.126; C 0.868 -1.176 1.171; H 0.572 -0.993 2.206; H 1.953 -1.056 1.107; H 0.632 -2.216 0.934; C 0.400 1.775 0.447; H 0.096 2.003 1.471; H -0.112 2.474 -0.218; H 1.474 1.962 0.366; C 0.504 -0.354 -1.769; H -0.006 0.313 -2.466; H 1.581 -0.216 -1.899; H 0.263 -1.381 -2.051"}}, {"species": "MeN=CHMe", "name": "N-methylethanimine", "formula": "C3H7N", "smiles": "CC=NC", "spin": "singlet"}], "run_times": ["search over shapes, conformers and spins, with the learned potential OrbMol-v2, 3 runs (11 to 25 atoms): 21 to 93 s each on 4 vCPUs (AMD EPYC).", "PBE0-D3(BJ) relaxations and vibrations, in the DFT code (25 atoms): 176 s on 8 vCPUs (AMD EPYC).", "single points in four functionals, with PBE0's charges and bond orders, in the DFT code, 2 runs (25 atoms): 146 to 167 s each on 8 vCPUs (AMD EPYC).", "PBE0-D3(BJ) relaxations and vibrations, in the DFT code, 2 runs (11 to 14 atoms): 15 to 23 s each on 4 vCPUs (AMD EPYC).", "single points in four functionals, with PBE0's charges and bond orders, in the DFT code, 2 runs (11 to 14 atoms): 34 to 48 s each on 4 vCPUs (AMD EPYC).", "CCSD(T) in a triple-zeta basis, and MP2 in a quadruple-zeta one, in the DFT code, 2 runs (25 atoms): 381 to 438 s each on 32 vCPUs (AMD EPYC).", "CCSD(T) in a triple-zeta basis, and MP2 in a quadruple-zeta one, in the DFT code (14 atoms): 14 s on 16 vCPUs (AMD EPYC).", "CCSD(T) in a triple-zeta basis, and MP2 in a quadruple-zeta one, in the DFT code (11 atoms): 12 s on 8 vCPUs (AMD EPYC).", "search for the saddle point, with the learned potential OrbMol-v2 (25 atoms): 257 s on 4 vCPUs (AMD EPYC).", "PBE0-D3(BJ) saddle search and vibrations, in the DFT code (25 atoms): 119 s on 8 vCPUs (AMD EPYC)."]}